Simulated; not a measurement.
{"formula": "CePt3B", "space_group": "P4mm", "property": "magnetic ground state among collinear orders", "method": {"name": "r²SCAN", "program": "dft", "known_error": "On compounds of Ce, Yb and the actinides in our tests, it told rightly whether a magnet has a net moment or is an antiferromagnet in 29 of 41, and gave moments to 30 of 43 that have no magnetic order."}, "notes": ["The moments are spins alone, and a site's is that within a sphere whose radius is about 0.4 of its atom's shortest bond.", "The values with spin–orbit coupling rest on a further run, with no atom moved and the spins started along c. All the others leave it out. A small change in Ce's spin doesn't show that the coupling matters little.", "The polarisation is averaged over about 0.1 eV.", "r²SCAN leaves the 4f electron of trivalent Ce at the Fermi level, which can make an insulator a metal. A partly filled 4f shell has several states in r²SCAN, and a calculation can end in one that is up to 0.1 eV per atom above the lowest.", "r²SCAN can give a metal moments that are too large, or that the real one lacks, and can choose the wrong order.", "The moment on Ce is the spin alone, without the orbital moment, which opposes the spin and is usually larger."], "caution": "Some of these results are doubtful; see the notes after them.", "values": {"magnetic_order": "ferromagnetic", "kind_of_order_is_decided_in_this_method": false, "net_moment_μB_per_formula_unit": 0.92, "magnetisation_T": 0.13, "site_moments_μB": {"Ce": 0.86}, "spin_polarisation_at_fermi_level_percent": 65, "with_spin_orbit": {"sizes_of_spin_moments_μB": {"Ce": 0.77}, "net_spin_moment_μB_per_formula_unit": 0.78}, "without_it_on_the_same_k_points": {"sizes_of_spin_moments_μB": {"Ce": 0.81}, "net_spin_moment_μB_per_formula_unit": 0.81}, "list_of_orders": [{"order": "parallel spins", "energy_meV_per_magnetic_atom": 0}, {"order": "spins opposed in half of the Ce–Ce pairs at 4.00 Å and none at 5.14 Å", "energy_meV_per_magnetic_atom": 1.9}, {"order": "spins opposed in half of the Ce–Ce pairs at 4.00 Å and all at 5.14 Å", "energy_meV_per_magnetic_atom": 3.2}, {"order": "spins opposed in all of the Ce–Ce pairs at 4.00 Å and none at 5.14 Å", "energy_meV_per_magnetic_atom": 4.7}]}, "structure": {"cell": {"a": 3.999, "c": 5.135}, "sites": [["Ce", "1a", 0, 0, 0], ["Pt", "1b", 0.5, 0.5, 0.1224], ["Pt", "2c", 0.5, 0, 0.5215], ["B", "1b", 0.5, 0.5, 0.7109]], "relaxed_in": "r²SCAN", "starting_structure": "a calculated one from the Materials Project"}, "measured": ["The measured magnetic order is antiferromagnetic, probably canted, with weak ferromagnetism, down to 1.8 K, by magnetic susceptibility, on a polycrystal (Rauch et al., Journal of Physics: Conference Series, 2012).", "A real order can be non-collinear, or repeat over a longer distance than any of the few arrangements that are calculated."], "ground_state": {"method": "r²SCAN", "program": "dft", "energy_above_hull_meV_per_atom": 0}, "notes_on_the_results": {"notes": ["By their coarse meshes of k-points, the list's energies can be several meV off.", "The magnetic order is undecided, since the lowest states are too close to rank with confidence. One of them has opposed spins and no net moment, and the values are for another.", "This is the lowest state found from eight collinear starts. The list's distances and energies, per Ce, are from rougher runs with fewer k-points, on the structure relaxed from parallel spins. With the full k-points, and relaxed only where that promised a gain, the best other state lies 0.9 meV per Ce higher. The list leaves out further states, from +7.7 up."]}}